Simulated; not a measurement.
{"formula": "CePuPt2As2", "space_group": "P-3m1", "property": "band gap", "method": {"name": "HSE06, without phonons or spin–orbit coupling", "program": "dft", "known_error": "In our tests HSE06 closed several narrow gaps, of up to 0.3 eV, and an optical one of 0.75 eV. A zero can also be false where the real crystal has a lower symmetry."}, "notes": ["The run keeps the crystal's symmetry, so it could miss a gap that needs orbitals or charges to order.", "The remaining notes are on the crystal's structure and ground state.", "r²SCAN leaves the 4f electron of trivalent Ce at the Fermi level, which can make an insulator a metal. A partly filled 4f shell has several states in r²SCAN, and a calculation can end in one that is up to 0.1 eV per atom above the lowest.", "A partly filled 5f shell has several states in r²SCAN, and a calculation can end in one that is up to 0.1 eV per atom above the lowest, with another gap and another ranking of the magnetic orders. In our tests, r²SCAN's volumes for metals with moments on plutonium ran from 6% too small to 10% too large.", "The ground state's moments on plutonium are the spins alone, without the orbital moments that spin–orbit coupling brings. The real moments on plutonium, and their order, may be quite different, and in many such metals they vanish.", "DFT can miss strong correlation in the 5f bands of plutonium, so the real states at the Fermi level may be quite different.", "r²SCAN can give a metal moments that are too large, or that the real one lacks, and can choose the wrong order."], "caution": "The crystal's structure or ground state is in some doubt; see the notes after the results.", "structure": {"cell": {"a": 4.327, "c": 7.945}, "sites": [["Ce", "1a", 0, 0, 0], ["Pu", "1b", 0, 0, 0.5], ["Pt", "2d", "1/3", "2/3", 0.2497], ["As", "2d", "1/3", "2/3", 0.7407]], "relaxed_in": "r²SCAN", "starting_structure": "a calculated one from the Alexandria database"}, "values": {"band_gap_eV": 0.0}, "ground_state": {"method": "r²SCAN", "program": "dft", "energy_above_hull_meV_per_atom": 0, "band_gap_eV": 0.0, "band_gap_with_spin_orbit_eV": 0.0, "magnetic_order": "antiferromagnetic", "kind_of_order_is_decided_in_this_method": false}, "notes_on_the_results": {"notes": ["The valence and conduction bands overlap, by at least 0.34 eV.", "The remaining notes are on the crystal's structure and ground state.", "The magnetic order is undecided, since the lowest states are too close to rank with confidence.", "Spin–orbit coupling takes the ground state's density of states at the Fermi level from 0.26 to 0.44 per eV per atom."]}, "run_times": {"this_property": ["HSE06 single point with band energies (12 atoms, 72 k-points, bands at 7 k-points, spin-polarised): 51 min on 16 vCPUs (Intel Xeon).", "HSE06 single point with band energies (12 atoms, 72 k-points, bands at 7 k-points, spin-polarised): 13 min on 32 vCPUs (Intel Xeon).", "PBEsol+U single point, 3 runs (12 atoms, 12 k-points, spin-polarised): 30 to 69 s each on 4 vCPUs (Intel Xeon), summing to 2.5 min.", "PBEsol+U search for the lowest filling of the orbitals (12 atoms, 12 k-points, spin-polarised, light settings): 2.5 min on 4 vCPUs (Intel Xeon).", "Together these used 21 vCPU-hours."]}}